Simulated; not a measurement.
{"series": "On bare MgO(100), one Mg atom takes 2 of an anionic ligand", "what_changes": "the ligand", "about": "These values are gathered from the members' own records, and the series may have further members that aren't given here. A pair of members is compared in the methods that have both. The methods disagree on it if two put it in opposite orders, each by more than any stated margin, and it's otherwise too close to tell if one is within that margin. Signs are counted likewise. A percentage is null where the mean size is within the margin. Agreement between methods doesn't show that they're right.", "quantities": [{"quantity": "the energy to take up the last ligand from its acid, in eV", "methods_and_checks": ["A model of a step in thermal atomic layer etching. Materials and reagents are varied systematically, so this pair needn't be a known or workable etch. Each value is the energy of its equation's right side less the left, so a large positive one is a very unfavourable step. What isn't in square brackets is a gas. Each gas is the one written molecule, though some would condense or form dimers, as those of Al and Ga do strongly. Plane-wave PAW DFT, with no zero-point terms. Learned potentials proposed the structures, r²SCAN+rVV10 converged them, and any other method is a single point on those. RPBE has no dispersion term, so can put a state that dispersion binds, as it does a large adsorbed molecule, far too high. This sort missed our check against whether acetylacetone etches oxide powders continuously, a little or not at all, which tests only an order. Over 9 cases, the energy of an atom's whole removal from one flat face in r²SCAN+rVV10 put 7 of 20 like pairs (35%) in the measured order, where the mark was 75% and chance gives 50%. So these energies alone don't tell which oxides an acid etches. No other acid was tested. Split afterwards, 4 of 6 pairs of one valence were right, but only 3 of the other 14. The likely reason is that these energies lack the entropy of the gas that is used up, and so favour a metal that takes more ligands. With two or more ligands on the atom, one search alone can miss a far lower form. "], "members": [{"member": "CF₃COO", "note": "[Mg with 1 CF₃COO, 1 H] + CF₃COOH → [Mg with 2 CF₃COO, 2 H]. By a learned potential, the surface with 2 CF₃COO on its Mg atom and 2 H on its O atoms is metastable by about 0.9 eV.", "r²SCAN+rVV10": -1.15, "HSE06-D3(BJ)": -0.99, "rev-vdW-DF2": -0.85, "RPBE": 0.09, "ωB97M-V": -1.11}, {"member": "CH₃COO", "note": "[Mg with 1 CH₃COO, 1 H] + CH₃COOH → [Mg with 2 CH₃COO, 2 H]. By a learned potential, the surface with 2 CH₃COO on its Mg atom and 2 H on its O atoms is metastable by about 0.9 eV.", "r²SCAN+rVV10": -0.97, "HSE06-D3(BJ)": -0.91, "rev-vdW-DF2": -0.76, "RPBE": -0.08, "ωB97M-V": -0.91}, {"member": "HCOO", "note": "[Mg with 1 HCOO, 1 H] + HCOOH → [Mg with 2 HCOO, 2 H]. By a learned potential, the surface with 2 HCOO on its Mg atom and 2 H on its O atoms is metastable by about 0.9 eV.", "r²SCAN+rVV10": -0.98, "HSE06-D3(BJ)": -0.93, "rev-vdW-DF2": -0.74, "RPBE": -0.15, "ωB97M-V": -0.92}, {"member": "Me₂amd", "note": "[Mg with 1 Me₂amd, 1 H] + H(Me₂amd) → [Mg with 2 Me₂amd, 2 H]. With 2 Me₂amd, the Mg atom has moved 2.9 Å from its site, and is already partly removed. Me₂amd is N,N'-dimethylacetamidinate. By a learned potential, the surface with 2 Me₂amd on its Mg atom and 2 H on its O atoms is metastable by about 1.2 eV.", "r²SCAN+rVV10": -0.28, "HSE06-D3(BJ)": -0.32, "rev-vdW-DF2": -0.12, "RPBE": 0.94, "ωB97M-V": -0.34}, {"member": "OCH₃", "note": "[Mg with 1 OCH₃, 1 H] + CH₃OH → [Mg with 2 OCH₃, 2 H]. By a learned potential, the surface with 1 OCH₃ on its Mg atom and 1 H on its O atoms is metastable by about 1.1 eV.", "r²SCAN+rVV10": -1.55, "HSE06-D3(BJ)": -1.61, "rev-vdW-DF2": -1.36, "RPBE": -0.74, "ωB97M-V": -1.43}, {"member": "OiPr", "note": "[Mg with 1 OiPr, 1 H] + iPrOH → [Mg with 2 OiPr, 2 H]. OiPr is isopropoxide. By DFT, the surface with 1 OiPr on its Mg atom and 1 H on its O atoms is metastable by about 1.1 eV.", "r²SCAN+rVV10": -1.74, "HSE06-D3(BJ)": -1.85, "rev-vdW-DF2": -1.51, "RPBE": -0.58, "ωB97M-V": -1.65}, {"member": "SCH₃", "note": "[Mg with 1 SCH₃, 1 H] + CH₃SH → [Mg with 2 SCH₃, 2 H]. By a learned potential, the surface with 2 SCH₃ on its Mg atom and 2 H on its O atoms is metastable by about 0.6 eV.", "r²SCAN+rVV10": -0.21, "HSE06-D3(BJ)": -0.41, "rev-vdW-DF2": -0.07, "RPBE": 0.36, "ωB97M-V": -0.19}, {"member": "acac", "note": "[Mg with 1 acac, 1 H] + Hacac → [Mg with 2 acac, 2 H]. With 2 acac, the Mg atom has moved 2.9 Å from its site, and is already partly removed. acac is acetylacetonate. By a learned potential, the surface with 2 acac on its Mg atom and 2 H on its O atoms is metastable by about 0.2 eV.", "r²SCAN+rVV10": -1.39, "HSE06-D3(BJ)": -1.41, "rev-vdW-DF2": -1.11, "RPBE": 0.02, "ωB97M-V": -1.43}, {"member": "acnac", "note": "[Mg with 1 acnac, 1 H] + Hacnac → [Mg with 2 acnac, 2 H]. With 2 acnac, the Mg atom has moved 3.0 Å from its site, and is already partly removed. acnac is 4-iminopent-2-en-2-olate.", "r²SCAN+rVV10": -1.33, "HSE06-D3(BJ)": -1.38, "rev-vdW-DF2": -1.05, "RPBE": 0.17, "ωB97M-V": -1.37}, {"member": "dmae", "note": "[Mg with 1 dmae, 1 H] + Hdmae → [Mg with 2 dmae, 2 H]. dmae is 2-dimethylaminoethoxide. By a learned potential, the surface with 2 dmae on its Mg atom and 2 H on its O atoms is metastable by about 0.4 eV. Its own record lists a doubt.", "r²SCAN+rVV10": -1.14, "HSE06-D3(BJ)": -1.25, "rev-vdW-DF2": -0.88, "RPBE": 0.4, "ωB97M-V": -1.18}, {"member": "hfac", "note": "[Mg with 1 hfac, 1 H] + Hhfac → [Mg with 2 hfac, 2 H]. hfac is hexafluoroacetylacetonate. By DFT, the surface with 2 hfac on its Mg atom and 2 H on its O atoms is metastable by about 0.3 eV. Its own record lists a doubt.", "r²SCAN+rVV10": -1.35, "HSE06-D3(BJ)": -1.37, "rev-vdW-DF2": -1.17, "RPBE": -0.5, "ωB97M-V": -1.34}, {"member": "tfac", "note": "[Mg with 1 tfac, 1 H] + Htfac → [Mg with 2 tfac, 2 H]. tfac is trifluoroacetylacetonate. By a learned potential, the surface with 2 tfac on its Mg atom and 2 H on its O atoms is metastable by about 0.6 eV. Its own record lists a doubt.", "r²SCAN+rVV10": -1.35, "HSE06-D3(BJ)": -1.37, "rev-vdW-DF2": -1.12, "RPBE": -0.29, "ωB97M-V": -1.39}], "agreement": {"margin": 0.03, "all methods but RPBE": {"on_each_member's_sign": {"agree": 12, "disagree": 0}, "on_each_pair's_order": {"agree": 56, "disagree": 3, "too_close_to_tell": 7}}, "all methods": {"on_each_member's_sign": {"agree": 6, "disagree": 5, "too_close_to_tell": 1}, "on_each_pair's_order": {"agree": 45, "disagree": 16, "too_close_to_tell": 5}}, "HSE06-D3(BJ) against r²SCAN+rVV10": {"on_each_member's_sign": {"agree": 12, "disagree": 0}, "on_each_pair's_order": {"agree": 59, "disagree": 1, "too_close_to_tell": 6}, "mean_difference": -0.03, "mean_absolute_difference_as_percent_of_the_mean_size": 6.7, "mean_absolute_difference_in_changes_between_members_as_percent_of_their_mean_size": 20.4}, "rev-vdW-DF2 against r²SCAN+rVV10": {"on_each_member's_sign": {"agree": 12, "disagree": 0}, "on_each_pair's_order": {"agree": 59, "disagree": 1, "too_close_to_tell": 6}, "mean_difference": 0.225, "mean_absolute_difference_as_percent_of_the_mean_size": 20.1, "mean_absolute_difference_in_changes_between_members_as_percent_of_their_mean_size": 11.8}, "ωB97M-V against r²SCAN+rVV10": {"on_each_member's_sign": {"agree": 12, "disagree": 0}, "on_each_pair's_order": {"agree": 60, "disagree": 0, "too_close_to_tell": 6}, "mean_difference": 0.015, "mean_absolute_difference_as_percent_of_the_mean_size": 4.6, "mean_absolute_difference_in_changes_between_members_as_percent_of_their_mean_size": 13.6}, "RPBE against r²SCAN+rVV10": {"on_each_member's_sign": {"agree": 6, "disagree": 5, "too_close_to_tell": 1}, "on_each_pair's_order": {"agree": 47, "disagree": 14, "too_close_to_tell": 5}, "mean_difference": 1.09, "mean_absolute_difference_as_percent_of_the_mean_size": 97.3, "mean_absolute_difference_in_changes_between_members_as_percent_of_their_mean_size": 70.8}}}, {"quantity": "the energy for the atom to leave with its ligands, in eV", "methods_and_checks": ["A model of a step in thermal atomic layer etching. Materials and reagents are varied systematically, so this pair needn't be a known or workable etch. Each value is the energy of its equation's right side less the left, so a large positive one is a very unfavourable step. What isn't in square brackets is a gas. Each gas is the one written molecule, though some would condense or form dimers, as those of Al and Ga do strongly. Plane-wave PAW DFT, with no zero-point terms. Learned potentials proposed the structures, r²SCAN+rVV10 converged them, and any other method is a single point on those. RPBE has no dispersion term, so can put a state that dispersion binds, as it does a large adsorbed molecule, far too high. This sort missed our check against whether acetylacetone etches oxide powders continuously, a little or not at all, which tests only an order. Over 9 cases, the energy of an atom's whole removal from one flat face in r²SCAN+rVV10 put 7 of 20 like pairs (35%) in the measured order, where the mark was 75% and chance gives 50%. So these energies alone don't tell which oxides an acid etches. No other acid was tested. Split afterwards, 4 of 6 pairs of one valence were right, but only 3 of the other 14. The likely reason is that these energies lack the entropy of the gas that is used up, and so favour a metal that takes more ligands. With two or more ligands on the atom, one search alone can miss a far lower form. "], "members": [{"member": "CF₃COO", "note": "[Mg with 2 CF₃COO, 2 H] → [vacancy, 2 H] + Mg(CF₃COO)₂. By a learned potential, the surface with 2 CF₃COO on its Mg atom and 2 H on its O atoms is metastable by about 0.9 eV.", "r²SCAN+rVV10": 3.74, "HSE06-D3(BJ)": 3.82, "rev-vdW-DF2": 3.04, "RPBE": 1.07, "ωB97M-V": 3.72}, {"member": "CH₃COO", "note": "[Mg with 2 CH₃COO, 2 H] → [vacancy, 2 H] + Mg(CH₃COO)₂. By a learned potential, the surface with 2 CH₃COO on its Mg atom and 2 H on its O atoms is metastable by about 0.9 eV.", "r²SCAN+rVV10": 3.14, "HSE06-D3(BJ)": 3.43, "rev-vdW-DF2": 2.66, "RPBE": 1.29, "ωB97M-V": 3.09}, {"member": "HCOO", "note": "[Mg with 2 HCOO, 2 H] → [vacancy, 2 H] + Mg(HCOO)₂. By a learned potential, the surface with 2 HCOO on its Mg atom and 2 H on its O atoms is metastable by about 0.9 eV.", "r²SCAN+rVV10": 3.22, "HSE06-D3(BJ)": 3.5, "rev-vdW-DF2": 2.7, "RPBE": 1.47, "ωB97M-V": 3.17}, {"member": "Me₂amd", "note": "[Mg with 2 Me₂amd, 2 H] → [vacancy, 2 H] + Mg(Me₂amd)₂. With 2 Me₂amd, the Mg atom has moved 2.9 Å from its site, and is already partly removed. By a learned potential, the surface with 2 Me₂amd on its Mg atom and 2 H on its O atoms is metastable by about 1.2 eV.", "r²SCAN+rVV10": 2.85, "HSE06-D3(BJ)": 3.3, "rev-vdW-DF2": 2.4, "RPBE": 0.38, "ωB97M-V": 2.94}, {"member": "OCH₃", "note": "[Mg with 2 OCH₃, 2 H] → [vacancy, 2 H] + Mg(OCH₃)₂. By a learned potential, the surface with 2 OCH₃ on its Mg atom and 2 H on its O atoms is metastable by about 0.5 eV.", "r²SCAN+rVV10": 3.94, "HSE06-D3(BJ)": 4.28, "rev-vdW-DF2": 3.52, "RPBE": 2.47, "ωB97M-V": 3.79}, {"member": "OiPr", "note": "[Mg with 2 OiPr, 2 H] → [vacancy, 2 H] + Mg(OiPr)₂. By a learned potential, the surface with 2 OiPr on its Mg atom and 2 H on its O atoms is metastable by about 0.5 eV.", "r²SCAN+rVV10": 4.22, "HSE06-D3(BJ)": 4.65, "rev-vdW-DF2": 3.74, "RPBE": 2.22, "ωB97M-V": 4.11}, {"member": "SCH₃", "note": "[Mg with 2 SCH₃, 2 H] → [vacancy, 2 H] + Mg(SCH₃)₂. By a learned potential, the surface with 2 SCH₃ on its Mg atom and 2 H on its O atoms is metastable by about 0.6 eV.", "r²SCAN+rVV10": 3.65, "HSE06-D3(BJ)": 4.16, "rev-vdW-DF2": 3.17, "RPBE": 1.97, "ωB97M-V": 3.53}, {"member": "acac", "note": "[Mg with 2 acac, 2 H] → [vacancy, 2 H] + Mg(acac)₂. With 2 acac, the Mg atom has moved 2.9 Å from its site, and is already partly removed. By a learned potential, the surface with 2 acac on its Mg atom and 2 H on its O atoms is metastable by about 0.2 eV.", "r²SCAN+rVV10": 2.73, "HSE06-D3(BJ)": 3.17, "rev-vdW-DF2": 2.23, "RPBE": 0.2, "ωB97M-V": 2.77}, {"member": "acnac", "note": "[Mg with 2 acnac, 2 H] → [vacancy, 2 H] + Mg(acnac)₂. With 2 acnac, the Mg atom has moved 3.0 Å from its site, and is already partly removed.", "r²SCAN+rVV10": 2.84, "HSE06-D3(BJ)": 3.33, "rev-vdW-DF2": 2.34, "RPBE": 0.23, "ωB97M-V": 2.91}, {"member": "dmae", "note": "[Mg with 2 dmae, 2 H] → [vacancy, 2 H] + Mg(dmae)₂. By a learned potential, the surface with 2 dmae on its Mg atom and 2 H on its O atoms is metastable by about 0.4 eV. Its own record lists a doubt.", "r²SCAN+rVV10": 3.57, "HSE06-D3(BJ)": 4.12, "rev-vdW-DF2": 3.02, "RPBE": 0.81, "ωB97M-V": 3.61}, {"member": "hfac", "note": "[Mg with 2 hfac, 2 H] → [vacancy, 2 H] + Mg(hfac)₂. By DFT, the surface with 2 hfac on its Mg atom and 2 H on its O atoms is metastable by about 0.3 eV. Its own record lists a doubt.", "r²SCAN+rVV10": 3.14, "HSE06-D3(BJ)": 3.38, "rev-vdW-DF2": 2.51, "RPBE": 0.34, "ωB97M-V": 3.13}, {"member": "tfac", "note": "[Mg with 2 tfac, 2 H] → [vacancy, 2 H] + Mg(tfac)₂. By a learned potential, the surface with 2 tfac on its Mg atom and 2 H on its O atoms is metastable by about 0.6 eV. Its own record lists a doubt.", "r²SCAN+rVV10": 2.92, "HSE06-D3(BJ)": 3.26, "rev-vdW-DF2": 2.33, "RPBE": 0.2, "ωB97M-V": 2.95}], "agreement": {"margin": 0.03, "all methods but RPBE": {"on_each_member's_sign": {"agree": 12, "disagree": 0}, "on_each_pair's_order": {"agree": 59, "disagree": 6, "too_close_to_tell": 1}}, "all methods": {"on_each_member's_sign": {"agree": 12, "disagree": 0}, "on_each_pair's_order": {"agree": 51, "disagree": 12, "too_close_to_tell": 3}}, "HSE06-D3(BJ) against r²SCAN+rVV10": {"on_each_member's_sign": {"agree": 12, "disagree": 0}, "on_each_pair's_order": {"agree": 60, "disagree": 4, "too_close_to_tell": 2}, "mean_difference": 0.37, "mean_absolute_difference_as_percent_of_the_mean_size": 11.1, "mean_absolute_difference_in_changes_between_members_as_percent_of_their_mean_size": 27.3}, "rev-vdW-DF2 against r²SCAN+rVV10": {"on_each_member's_sign": {"agree": 12, "disagree": 0}, "on_each_pair's_order": {"agree": 60, "disagree": 2, "too_close_to_tell": 4}, "mean_difference": -0.525, "mean_absolute_difference_as_percent_of_the_mean_size": 15.8, "mean_absolute_difference_in_changes_between_members_as_percent_of_their_mean_size": 15.8}, "ωB97M-V against r²SCAN+rVV10": {"on_each_member's_sign": {"agree": 12, "disagree": 0}, "on_each_pair's_order": {"agree": 62, "disagree": 1, "too_close_to_tell": 3}, "mean_difference": -0.02, "mean_absolute_difference_as_percent_of_the_mean_size": 2.0, "mean_absolute_difference_in_changes_between_members_as_percent_of_their_mean_size": 16.2}, "RPBE against r²SCAN+rVV10": {"on_each_member's_sign": {"agree": 12, "disagree": 0}, "on_each_pair's_order": {"agree": 53, "disagree": 8, "too_close_to_tell": 5}, "mean_difference": -2.28, "mean_absolute_difference_as_percent_of_the_mean_size": 68.3, "mean_absolute_difference_in_changes_between_members_as_percent_of_their_mean_size": 98.9}}}, {"quantity": "the energy of the whole removal from this site, in eV", "methods_and_checks": ["A model of a step in thermal atomic layer etching. Materials and reagents are varied systematically, so this pair needn't be a known or workable etch. Each value is the energy of its equation's right side less the left, so a large positive one is a very unfavourable step. What isn't in square brackets is a gas. Each gas is the one written molecule, though some would condense or form dimers, as those of Al and Ga do strongly. Plane-wave PAW DFT, with no zero-point terms. Learned potentials proposed the structures, r²SCAN+rVV10 converged them, and any other method is a single point on those. RPBE has no dispersion term, so can put a state that dispersion binds, as it does a large adsorbed molecule, far too high. This sort missed our check against whether acetylacetone etches oxide powders continuously, a little or not at all, which tests only an order. Over 9 cases, the energy of an atom's whole removal from one flat face in r²SCAN+rVV10 put 7 of 20 like pairs (35%) in the measured order, where the mark was 75% and chance gives 50%. So these energies alone don't tell which oxides an acid etches. No other acid was tested. Split afterwards, 4 of 6 pairs of one valence were right, but only 3 of the other 14. The likely reason is that these energies lack the entropy of the gas that is used up, and so favour a metal that takes more ligands. With two or more ligands on the atom, one search alone can miss a far lower form. "], "members": [{"member": "CF₃COO", "note": "[surface] + 2 CF₃COOH → [vacancy, 2 H] + Mg(CF₃COO)₂.", "r²SCAN+rVV10": 0.54, "HSE06-D3(BJ)": 0.85, "rev-vdW-DF2": 0.53, "RPBE": 0.46, "ωB97M-V": 0.61}, {"member": "CH₃COO", "note": "[surface] + 2 CH₃COOH → [vacancy, 2 H] + Mg(CH₃COO)₂.", "r²SCAN+rVV10": 0.55, "HSE06-D3(BJ)": 0.86, "rev-vdW-DF2": 0.55, "RPBE": 0.5, "ωB97M-V": 0.61}, {"member": "HCOO", "note": "[surface] + 2 HCOOH → [vacancy, 2 H] + Mg(HCOO)₂.", "r²SCAN+rVV10": 0.59, "HSE06-D3(BJ)": 0.91, "rev-vdW-DF2": 0.59, "RPBE": 0.53, "ωB97M-V": 0.65}, {"member": "Me₂amd", "note": "[surface] + 2 H(Me₂amd) → [vacancy, 2 H] + Mg(Me₂amd)₂.", "r²SCAN+rVV10": 1.64, "HSE06-D3(BJ)": 1.88, "rev-vdW-DF2": 1.59, "RPBE": 1.59, "ωB97M-V": 1.73}, {"member": "OCH₃", "note": "[surface] + 2 CH₃OH → [vacancy, 2 H] + Mg(OCH₃)₂.", "r²SCAN+rVV10": 2.83, "HSE06-D3(BJ)": 3.11, "rev-vdW-DF2": 2.66, "RPBE": 2.59, "ωB97M-V": 2.84}, {"member": "OiPr", "note": "[surface] + 2 iPrOH → [vacancy, 2 H] + Mg(OiPr)₂.", "r²SCAN+rVV10": 2.81, "HSE06-D3(BJ)": 3.07, "rev-vdW-DF2": 2.64, "RPBE": 2.59, "ωB97M-V": 2.82}, {"member": "SCH₃", "note": "[surface] + 2 CH₃SH → [vacancy, 2 H] + Mg(SCH₃)₂.", "r²SCAN+rVV10": 2.9, "HSE06-D3(BJ)": 3.01, "rev-vdW-DF2": 2.74, "RPBE": 2.5, "ωB97M-V": 2.91}, {"member": "acac", "note": "[surface] + 2 Hacac → [vacancy, 2 H] + Mg(acac)₂.", "r²SCAN+rVV10": -0.11, "HSE06-D3(BJ)": 0.18, "rev-vdW-DF2": -0.03, "RPBE": -0.06, "ωB97M-V": -0.14}, {"member": "acnac", "note": "[surface] + 2 Hacnac → [vacancy, 2 H] + Mg(acnac)₂.", "r²SCAN+rVV10": 0.52, "HSE06-D3(BJ)": 0.79, "rev-vdW-DF2": 0.57, "RPBE": 0.56, "ωB97M-V": 0.54}, {"member": "dmae", "note": "[surface] + 2 Hdmae → [vacancy, 2 H] + Mg(dmae)₂. Its own record lists a doubt.", "r²SCAN+rVV10": 1.31, "HSE06-D3(BJ)": 1.63, "rev-vdW-DF2": 1.29, "RPBE": 1.52, "ωB97M-V": 1.38}, {"member": "hfac", "note": "[surface] + 2 Hhfac → [vacancy, 2 H] + Mg(hfac)₂. Its own record lists a doubt.", "r²SCAN+rVV10": -0.41, "HSE06-D3(BJ)": -0.1, "rev-vdW-DF2": -0.33, "RPBE": -0.34, "ωB97M-V": -0.38}, {"member": "tfac", "note": "[surface] + 2 Htfac → [vacancy, 2 H] + Mg(tfac)₂. Its own record lists a doubt.", "r²SCAN+rVV10": -0.21, "HSE06-D3(BJ)": 0.07, "rev-vdW-DF2": -0.13, "RPBE": -0.15, "ωB97M-V": -0.25}], "agreement": {"margin": 0.03, "all methods but RPBE": {"on_each_member's_sign": {"agree": 10, "disagree": 2}, "on_each_pair's_order": {"agree": 59, "disagree": 3, "too_close_to_tell": 4}}, "all methods": {"on_each_member's_sign": {"agree": 10, "disagree": 2}, "on_each_pair's_order": {"agree": 58, "disagree": 4, "too_close_to_tell": 4}}, "HSE06-D3(BJ) against r²SCAN+rVV10": {"on_each_member's_sign": {"agree": 10, "disagree": 2}, "on_each_pair's_order": {"agree": 60, "disagree": 2, "too_close_to_tell": 4}, "mean_difference": 0.275, "mean_absolute_difference_as_percent_of_the_mean_size": 22.9, "mean_absolute_difference_in_changes_between_members_as_percent_of_their_mean_size": 4.0}, "rev-vdW-DF2 against r²SCAN+rVV10": {"on_each_member's_sign": {"agree": 11, "disagree": 0, "too_close_to_tell": 1}, "on_each_pair's_order": {"agree": 61, "disagree": 0, "too_close_to_tell": 5}, "mean_difference": -0.0242, "mean_absolute_difference_as_percent_of_the_mean_size": 6.0, "mean_absolute_difference_in_changes_between_members_as_percent_of_their_mean_size": 7.9}, "ωB97M-V against r²SCAN+rVV10": {"on_each_member's_sign": {"agree": 12, "disagree": 0}, "on_each_pair's_order": {"agree": 62, "disagree": 0, "too_close_to_tell": 4}, "mean_difference": 0.03, "mean_absolute_difference_as_percent_of_the_mean_size": 3.5, "mean_absolute_difference_in_changes_between_members_as_percent_of_their_mean_size": 3.4}, "RPBE against r²SCAN+rVV10": {"on_each_member's_sign": {"agree": 12, "disagree": 0}, "on_each_pair's_order": {"agree": 58, "disagree": 2, "too_close_to_tell": 6}, "mean_difference": -0.0558, "mean_absolute_difference_as_percent_of_the_mean_size": 10.6, "mean_absolute_difference_in_changes_between_members_as_percent_of_their_mean_size": 13.5}}}, {"quantity": "the energy of the whole removal from the bulk crystal, in eV", "methods_and_checks": ["A model of a step in thermal atomic layer etching. Materials and reagents are varied systematically, so this pair needn't be a known or workable etch. Each value is the energy of its equation's right side less the left, so a large positive one is a very unfavourable step. What isn't in square brackets is a gas. Each gas is the one written molecule, though some would condense or form dimers, as those of Al and Ga do strongly. Plane-wave PAW DFT, with no zero-point terms. Learned potentials proposed the structures, r²SCAN+rVV10 converged them, and any other method is a single point on those. RPBE has no dispersion term, so can put a state that dispersion binds, as it does a large adsorbed molecule, far too high. This sort missed our check against whether acetylacetone etches oxide powders continuously, a little or not at all, which tests only an order. Over 9 cases, the energy of an atom's whole removal from one flat face in r²SCAN+rVV10 put 7 of 20 like pairs (35%) in the measured order, where the mark was 75% and chance gives 50%. So these energies alone don't tell which oxides an acid etches. No other acid was tested. Split afterwards, 4 of 6 pairs of one valence were right, but only 3 of the other 14. The likely reason is that these energies lack the entropy of the gas that is used up, and so favour a metal that takes more ligands. With two or more ligands on the atom, one search alone can miss a far lower form. "], "members": [{"member": "CF₃COO", "note": "[Mg's share of the crystal] + 2 CF₃COOH → Mg(CF₃COO)₂ + H₂O.", "r²SCAN+rVV10": 0.99, "HSE06-D3(BJ)": 1.22, "rev-vdW-DF2": 0.79, "RPBE": 0.25, "ωB97M-V": 1.0}, {"member": "CH₃COO", "note": "[Mg's share of the crystal] + 2 CH₃COOH → Mg(CH₃COO)₂ + H₂O.", "r²SCAN+rVV10": 1.0, "HSE06-D3(BJ)": 1.22, "rev-vdW-DF2": 0.81, "RPBE": 0.29, "ωB97M-V": 1.0}, {"member": "HCOO", "note": "[Mg's share of the crystal] + 2 HCOOH → Mg(HCOO)₂ + H₂O.", "r²SCAN+rVV10": 1.04, "HSE06-D3(BJ)": 1.27, "rev-vdW-DF2": 0.85, "RPBE": 0.31, "ωB97M-V": 1.04}, {"member": "Me₂amd", "note": "[Mg's share of the crystal] + 2 H(Me₂amd) → Mg(Me₂amd)₂ + H₂O.", "r²SCAN+rVV10": 2.09, "HSE06-D3(BJ)": 2.25, "rev-vdW-DF2": 1.85, "RPBE": 1.37, "ωB97M-V": 2.12}, {"member": "OCH₃", "note": "[Mg's share of the crystal] + 2 CH₃OH → Mg(OCH₃)₂ + H₂O.", "r²SCAN+rVV10": 3.28, "HSE06-D3(BJ)": 3.47, "rev-vdW-DF2": 2.92, "RPBE": 2.37, "ωB97M-V": 3.22}, {"member": "OiPr", "note": "[Mg's share of the crystal] + 2 iPrOH → Mg(OiPr)₂ + H₂O.", "r²SCAN+rVV10": 3.26, "HSE06-D3(BJ)": 3.43, "rev-vdW-DF2": 2.9, "RPBE": 2.37, "ωB97M-V": 3.2}, {"member": "SCH₃", "note": "[Mg's share of the crystal] + 2 CH₃SH → Mg(SCH₃)₂ + H₂O.", "r²SCAN+rVV10": 3.35, "HSE06-D3(BJ)": 3.37, "rev-vdW-DF2": 3.0, "RPBE": 2.29, "ωB97M-V": 3.3}, {"member": "acac", "note": "[Mg's share of the crystal] + 2 Hacac → Mg(acac)₂ + H₂O.", "r²SCAN+rVV10": 0.34, "HSE06-D3(BJ)": 0.54, "rev-vdW-DF2": 0.23, "RPBE": -0.28, "ωB97M-V": 0.25}, {"member": "acnac", "note": "[Mg's share of the crystal] + 2 Hacnac → Mg(acnac)₂ + H₂O.", "r²SCAN+rVV10": 0.97, "HSE06-D3(BJ)": 1.16, "rev-vdW-DF2": 0.83, "RPBE": 0.34, "ωB97M-V": 0.93}, {"member": "dmae", "note": "[Mg's share of the crystal] + 2 Hdmae → Mg(dmae)₂ + H₂O. Its own record lists a doubt.", "r²SCAN+rVV10": 1.76, "HSE06-D3(BJ)": 1.99, "rev-vdW-DF2": 1.55, "RPBE": 1.3, "ωB97M-V": 1.77}, {"member": "hfac", "note": "[Mg's share of the crystal] + 2 Hhfac → Mg(hfac)₂ + H₂O. Its own record lists a doubt.", "r²SCAN+rVV10": 0.04, "HSE06-D3(BJ)": 0.26, "rev-vdW-DF2": -0.07, "RPBE": -0.56, "ωB97M-V": 0.01}, {"member": "tfac", "note": "[Mg's share of the crystal] + 2 Htfac → Mg(tfac)₂ + H₂O. Its own record lists a doubt.", "r²SCAN+rVV10": 0.24, "HSE06-D3(BJ)": 0.43, "rev-vdW-DF2": 0.13, "RPBE": -0.36, "ωB97M-V": 0.14}], "agreement": {"margin": 0.03, "all methods but RPBE": {"on_each_member's_sign": {"agree": 11, "disagree": 1}, "on_each_pair's_order": {"agree": 59, "disagree": 3, "too_close_to_tell": 4}}, "all methods": {"on_each_member's_sign": {"agree": 9, "disagree": 3}, "on_each_pair's_order": {"agree": 58, "disagree": 4, "too_close_to_tell": 4}}, "HSE06-D3(BJ) against r²SCAN+rVV10": {"on_each_member's_sign": {"agree": 12, "disagree": 0}, "on_each_pair's_order": {"agree": 60, "disagree": 2, "too_close_to_tell": 4}, "mean_difference": 0.188, "mean_absolute_difference_as_percent_of_the_mean_size": 12.3, "mean_absolute_difference_in_changes_between_members_as_percent_of_their_mean_size": 3.9}, "rev-vdW-DF2 against r²SCAN+rVV10": {"on_each_member's_sign": {"agree": 11, "disagree": 1}, "on_each_pair's_order": {"agree": 61, "disagree": 0, "too_close_to_tell": 5}, "mean_difference": -0.214, "mean_absolute_difference_as_percent_of_the_mean_size": 14.0, "mean_absolute_difference_in_changes_between_members_as_percent_of_their_mean_size": 7.9}, "ωB97M-V against r²SCAN+rVV10": {"on_each_member's_sign": {"agree": 11, "disagree": 0, "too_close_to_tell": 1}, "on_each_pair's_order": {"agree": 62, "disagree": 0, "too_close_to_tell": 4}, "mean_difference": -0.0317, "mean_absolute_difference_as_percent_of_the_mean_size": 2.6, "mean_absolute_difference_in_changes_between_members_as_percent_of_their_mean_size": 3.6}, "RPBE against r²SCAN+rVV10": {"on_each_member's_sign": {"agree": 9, "disagree": 3}, "on_each_pair's_order": {"agree": 58, "disagree": 2, "too_close_to_tell": 6}, "mean_difference": -0.723, "mean_absolute_difference_as_percent_of_the_mean_size": 47.2, "mean_absolute_difference_in_changes_between_members_as_percent_of_their_mean_size": 13.4}}}]}